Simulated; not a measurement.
{"formula": "LiYO2", "space_group": "P2_1/c", "property": "spin–orbit splittings at the band edges", "method": {"name": "r²SCAN with spin–orbit coupling", "program": "dft", "known_error": "In our tests on 11 semiconductors with no atom heavier than tellurium, r²SCAN's split-off energies were typically 5% under the measured ones (in Carrier and Wei, arXiv:cond-mat/0403409), while its gaps are usually too narrow, and its spin splittings have had only one test against measurement (Sakano et al., arXiv:1205.3005)."}, "notes": ["The bands, and so the gap, were made self-consistent with spin–orbit coupling, with no atom moved.", "The crystal has an inversion, which with time reversal keeps every level twofold, so no band's spins are split.", "Coordinates of k are in the reciprocal axes of the conventional cell.", "The remaining notes are on the crystal's structure and ground state.", "A real form can lie above another if it is made at high pressure or temperature. DFT can also misrank two forms, as r²SCAN puts rutile above anatase, and hcp Co above bcc.", "The gap in r²SCAN is typically 20 to 30% too narrow, by our tests."], "caution": "The crystal's structure or ground state is in some doubt; see the notes after the results.", "values": {"r²SCAN_gap_without_the_coupling_eV": 4.85, "r²SCAN_gap_with_the_coupling_eV": 4.84, "valence_top_at": "near k = (0.13, 0, −0.17)", "conduction_bottom_at": "Γ", "valence_spin_splitting_meV": 0, "valence_spin_splitting_coefficient_α_eV_Å": 0, "conduction_spin_splitting_meV": 0, "conduction_spin_splitting_coefficient_α_eV_Å": 0}, "structure": {"cell": {"a": 6.2, "b": 6.099, "c": 6.31, "beta": 119.65}, "sites": [["Li", "4e", 0.203, 0.1596, 0.4259], ["Y", "4e", 0.2693, 0.6321, 0.5254], ["O", "4e", 0.0487, 0.6063, 0.7371], ["O", "4e", 0.4839, 0.1772, 0.1458]], "relaxed_in": "r²SCAN", "starting_structure": "a calculated one from the Materials Project"}, "ground_state": {"method": "r²SCAN", "program": "dft", "energy_above_hull_meV_per_atom": 15, "magnetic_order": "none"}, "notes_on_the_results": {"notes": ["Without the coupling, neither edge is a threefold level that lies clear of the other bands, so no split-off energy is given.", "The remaining notes are on the crystal's structure and ground state.", "The crystal lies 15 meV per atom above another structure of this formula, one built by analogy with a form of LiDyO₂, in space group Pnma."]}, "run_times": {"this_property": ["r²SCAN+SOC single point with band energies (16 atoms, 48 k-points, with a search for the band edges over many further k-points): 8 s on 16 vCPUs (AMD EPYC)."]}}